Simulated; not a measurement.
{"formula": "Sr2H3Cl", "space_group": "P-3m1", "property": "orbital make-up of the electronic states", "method": {"name": "r²SCAN, with Löwdin's projections of the states", "program": "our DFT code", "known_error": "In our tests on 61 crystals, our DFT code and VASP agreed within 0.05 eV on a centre and 1 point on a share nine times in ten, but another choice of orbitals often changes a share by 10 to 60% of itself, and typically moves a centre by 0.1 eV, or by 0.3 for an early metal's d and 0.7 for a metal's p."}, "notes": ["Our DFT code projects the states on free atoms' orbitals, made orthogonal by Löwdin's method, and our own script averages over energy, so counts and shares are approximate.", "A shell's centre is the mean energy of the middle 80% of its filled states, over all its element's atoms, and its marks are the means around their 10% and 90% points. Its count includes its share of the bonds, so a formally empty shell has one too.", "Energies are from the valence-band top, and states are counted down to −12 eV, or −17 for Cl 3p. A shell may have gaps between its marks, so its centre is a mean and needn't be a level. Weight in a distant band can pull a mark far out, and the centre too.", "The shares of the highest filled and the lowest empty state are means over any states that are degenerate with them. Those within 0.3 eV can differ, since a flatter band nearby can outweigh that state.", "The rest of the states lies in shells that aren't named, such as most elements' outer s, or in no orbital, as between the atoms. Most metals' empty p shells aren't projected on, so their neighbours' counts and shares take in part of that weight.", "The empty d shell of Sr is projected on for the shares, and not for the counts.", "The d shell of Sr is wide enough to take in part of the neighbours' states, so its weight in the filled states can be too high.", "The remaining notes are on the crystal's structure and ground state.", "The gap in r²SCAN is typically 20 to 30% too narrow, by our tests."], "values": {"filled_shells": {"H 1s": {"electrons_per_atom": 1.7, "centre_eV": -2.82, "lower_mark_eV": -4.0, "upper_mark_eV": -1.5}, "Cl 3p": {"electrons_per_atom": 5.8, "centre_eV": -5.19, "lower_mark_eV": -5.7, "upper_mark_eV": -4.5}}, "shares_within_0.3_eV_of_the_valence_band_top_percent": {"H 1s": 90, "Sr 4d": 7, "the rest": 3}, "shares_within_0.3_eV_of_the_conduction_band_bottom_percent": {"Sr 4d": 72, "Cl 3p": 1, "H 1s": 1, "the rest": 27}, "shares_of_the_highest_filled_state_percent": {"H 1s": 97, "Sr 4d": 1, "the rest": 2}, "shares_of_the_lowest_empty_state_percent": {"Sr 4d": 85, "the rest": 15}}, "structure": {"cell": {"a": 4.123, "c": 6.909}, "sites": [["Sr", "2d", "1/3", "2/3", 0.2011], ["H", "1a", 0, 0, 0], ["H", "2d", "1/3", "2/3", 0.8406], ["Cl", "1b", 0, 0, 0.5]], "relaxed_in": "r²SCAN", "starting_structure": "a calculated one, made by putting other elements into a structure from the Materials Project or the Crystallography Open Database and relaxing it with the learned potential PET-OMat"}, "ground_state": {"method": "r²SCAN", "program": "our DFT code", "energy_above_hull_meV_per_atom": 17, "magnetic_order": "none"}, "run_times": {"this_property": ["Our DFT code, r²SCAN single point with density of states, 2 runs (6 atoms, 196 k-points, 2,048-point k-mesh for the density of states): 18 to 19 s each on 4 vCPUs (Intel Xeon).", "Of these, the runs added for the analysis of the shells (methods run: r²SCAN) used 76 vCPU-seconds.", "Of these, the runs added for the analysis of the band edges (methods run: r²SCAN) used 72 vCPU-seconds.", "A calculation may also rest on runs that weren't added for it."]}}